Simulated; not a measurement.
{"formula": "Sc4Ni2AlGe4", "space_group": "C2/m", "property": "electric field gradients and quadrupole couplings", "method": {"name": "r²SCAN", "program": "our DFT code", "known_error": "In our tests on 74 crystals, 83 quadrupole couplings of various elements lay typically 10% from the measured ones, and within 25% four times in five, though small ones can be far off."}, "notes": ["The gradients are for atoms at rest. Vzz is the tensor's principal value of largest size. A coupling is the size of eQVzz/h, for the isotope's tabulated quadrupole moment Q (Stone, IAEA, INDC(NDS)-0833, 2021). A site's number counts its element's sites in the structure's order.", "The gradient at Ni is less sure than the known error says. In our repeats of gradients over 0.3 × 10²¹ V/m² that passed our other checks, our DFT code's and VASP's sizes differed by over a quarter at 17 of 48 sites of Ni and 12 of 44 of Ir, against 4% of all others."], "caution": "Some of these results are doubtful; see the notes after them.", "values": {"sites": {"Sc1": {"Vzz_1e21_V_per_m2": -2.0, "asymmetry": 0.77, "isotope": "45Sc", "quadrupole_coupling_size_MHz": 10.6, "highest_NQR_line_MHz": 2.13}, "Sc2": {"Vzz_1e21_V_per_m2": -1.86, "asymmetry": 0.86, "isotope": "45Sc", "quadrupole_coupling_size_MHz": 9.89, "highest_NQR_line_MHz": 1.95}, "Ni": {"Vzz_1e21_V_per_m2": -0.95, "asymmetry": 0.45, "isotope": "61Ni", "quadrupole_coupling_size_MHz": 3.74, "highest_NQR_line_MHz": 1.93}, "Al": {"Vzz_1e21_V_per_m2": -0.68, "asymmetry": 0.72, "Vzz_axis": "along b", "isotope": "27Al", "quadrupole_coupling_size_MHz": 2.42, "highest_NQR_line_MHz": 0.672}, "Ge1": {"Vzz_1e21_V_per_m2": 7.04, "asymmetry": 0.94, "isotope": "73Ge", "quadrupole_coupling_size_MHz": 33.4, "highest_NQR_line_MHz": 5.14}, "Ge2": {"Vzz_1e21_V_per_m2": 8.3, "asymmetry": 0.02, "isotope": "73Ge", "quadrupole_coupling_size_MHz": 39.3, "highest_NQR_line_MHz": 6.55}}}, "structure": {"cell": {"a": 14.531, "b": 3.996, "c": 6.64, "beta": 107.62}, "sites": [["Sc", "4i", 0.3446, 0, 0.0675], ["Sc", "4i", 0.4131, 0, 0.6168], ["Ni", "4i", 0.2224, 0, 0.6243], ["Al", "2a", 0, 0, 0], ["Ge", "4i", 0.0668, 0, 0.668], ["Ge", "4i", 0.192, 0, 0.2427]], "relaxed_in": "r²SCAN", "starting_structure": "a guess, made by putting other elements into a structure that a learned potential had relaxed, and scaling its cell"}, "ground_state": {"method": "r²SCAN", "program": "our DFT code", "energy_above_hull_meV_per_atom": 25, "magnetic_order": "none"}, "notes_on_the_results": {"notes": ["By Löwdin's projections, Al's p orbital along the axis of Vzz holds 0.94 electrons, and the two across it 0.71 each on average. These counts move charge from anions to cations, so they compare only between sites with like neighbours, and to about 0.03 electron. In our tests such counts followed large changes of a gradient, but not always those of about 10%.", "At Sc1, Sc2, Ni, Ge1 and Ge2, a coarser mesh of k-points may change the gradient by up to a quarter, or by 0.04 × 10²¹ V/m² where it is small.", "Where the asymmetry is near 1, Vzz's sign and axis say little."]}, "run_times": {"this_property": ["Our DFT code, r²SCAN single point with electric field gradients, 2 runs (11 atoms): 17 s (540 k-points) and 30 s (1,152 k-points) on 16 vCPUs (AMD EPYC).", "Our DFT code, r²SCAN single point (11 atoms, 540 k-points): 29 s on 16 vCPUs (Intel Xeon).", "Together these used 20 vCPU-minutes."]}}